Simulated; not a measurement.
{"formula": "VBAsO", "space_group": "P4/nmm", "property": "magnetic moments under pressure", "method": {"name": "r²SCAN, from cells of slightly less and more volume with the shape and atoms relaxed, at 0 K", "program": "dft", "known_error": "In our tests of r²SCAN on three strongly magnetic metals, the net moment's fall with pressure was within 12% of the measured one in two of them, but three times too small in YFe₂, and in 29 crystals whose d ln m/d ln V was 1 or more, another meta-GGA found no magnetic order in half, and typically differed by a factor of two in the rest."}, "notes": ["The remaining notes are on the crystal's structure and ground state.", "r²SCAN can give a metal moments that are too large, or that the real one lacks, and can choose the wrong order."], "caution": "Some of these results are doubtful; see the notes after them.", "values": {"log_moment_slope_with_log_volume": 0.3, "hydrostatic_bulk_modulus_GPa": 50.3}, "structure": {"origin_choice": 2, "cell": {"a": 3.559, "c": 8.649}, "sites": [["V", "2c", 0.25, 0.25, 0.3969], ["B", "2a", 0.75, 0.25, 0], ["As", "2c", 0.25, 0.25, 0.8549], ["O", "2b", 0.75, 0.25, 0.5]], "relaxed_in": "r²SCAN", "starting_structure": "a calculated one from the Open Quantum Materials Database"}, "ground_state": {"method": "r²SCAN", "program": "dft", "energy_above_hull_meV_per_atom": 866, "magnetic_order": "antiferromagnetic"}, "notes_on_the_results": {"notes": ["With 2% less and more volume (steps of 0.02 in ln V), and the shape and atoms relaxed, in the same magnetic order, the pressure changes by +1.08 and −0.93 GPa, which is a bulk modulus of 50.3 GPa. Each 1% of volume changes a by 0.15% and c by 0.70%.", "The integral of the spin density's size, which is 0.68 μB per atom, changes by −0.61% when squeezed and by +0.61% when stretched, so d ln m/d ln V is 0.30.", "In this method a strain lowers the structure's energy, so it is mechanically unstable, and these results are for it with its symmetry kept."]}, "run_times": {"this_property": ["r²SCAN relaxation in a fixed cell, 7 runs (16 atoms, 392 k-points, spin-polarised): from 17 s (2 steps) to 25 s (3 steps) on 16 vCPUs (AMD EPYC), summing to 2.5 min."]}}